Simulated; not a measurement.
{"formula": "K2AuP", "space_group": "Cmcm", "property": "point defect", "of": {"defect": "S on P's site"}, "method": {"name": "HSE06 supercell at one k-point, with the atoms held where r²SCAN+rVV10 left them after a search in PBEsol, and corrected for its size", "program": "VASP 6.6.1, with our DFT code for the band gap and the permittivities, and pydefect 0.10.1 for the correction"}, "notes": ["Charges from +1 to −1 were calculated, in a supercell of 48 atoms whose images lie 9.7 Å apart. There, at one mean-value k-point, away from Γ, VASP relaxed eleven defect structures with PBEsol, and then, with r²SCAN+rVV10, the best at each charge that the defect held. A relaxation stops, often at its first step in the second functional, once it is predicted to gain under 4 meV more in the first or 8 meV in the second, and that gain is counted. One that runs out of steps may have up to 50 meV left. The size correction (after Kumagai and Oba) uses a static permittivity of 7.5 to 15.5 by axis.", "Only the nearest neighbours are listed, so longer bonds may be left out.", "A shallow level's depth isn't the hybrid's own, since the model takes its mass and permittivity from the study in r²SCAN.", "The remaining notes are on the crystal's structure and ground state.", "The gap in r²SCAN+rVV10 is typically 20 to 30% too narrow, by our tests."], "caution": "Some of these results are doubtful; see the notes after them.", "structure": {"cell": {"a": 9.68, "b": 7.396, "c": 6.086}, "sites": [["K", "8g", 0.1716, 0.3541, 0.25], ["Au", "4a", 0, 0, 0], ["P", "4c", 0, 0.7485, 0.25]], "relaxed_in": "r²SCAN+rVV10", "starting_structure": "a measured one from the Crystallography Open Database"}, "values": {"host_band_gap_eV": 1.49, "stable_charges": [1, 0], "transition_levels": [{"charges": "+1/0", "above_valence_band_eV": 1.46, "below_conduction_band_eV": 0.04, "kind": "shallow donor"}]}, "ground_state": {"method": "r²SCAN+rVV10", "program": "our DFT code", "energy_above_hull_meV_per_atom": 0, "magnetic_order": "none"}, "notes_on_the_results": {"notes": ["VASP then ran HSE06 on four of the defect's structures and on the perfect cell, with the atoms held. Those are the states that were stable in r²SCAN or might become so, and the hybrid hasn't tested any other charge. The valence-band top is the perfect cell's highest level, moved by r²SCAN's step from its k-point to the true top, and the gap of 1.5 eV is HSE06's by our DFT code. These values leave out spin–orbit coupling, which narrows the ground state's gap by 0.10 eV.", "As the Fermi level rises through the gap, the defect's charge goes from +1 to 0. (+1/0) is shallow: no deeper state of its electron was found, and a hydrogen-like model with a calculated band mass of 0.3 free-electron masses binds it by roughly 0.035 eV. No negative state was found to be stable in the gap (though the crossing (+1/−1) lies only 0.17 eV inside the conduction band).", "Counting from the valence-band top, the study from r²SCAN+rVV10's energies, in the same gap, has (+1/0) shallow, about 0.035 eV from the conduction-band bottom by a hydrogen-like model.", "At a charge of +1, it has 2 Au at 2.44 Å and 4 K at 3.27 to 3.32 Å, where P had 2 Au at 2.40 Å and 4 K at 3.27 to 3.36 Å.", "These further numbers aren't settled. Another state at a charge of 0 isn't counted, since a carrier has a wide orbital, which in so small a cell gains too much by exchange with itself. If it is counted, then by HSE06's own states, at +1, 0 and −1, (+1/0) lies 0.25 eV inside the conduction band. The energy of so spread an electron depends on the cell. At its one k-point, the perfect crystal's lowest empty level lies 0.62 eV above the conduction-band bottom, and the electron gains up to 0.10 eV by exchange with itself."], "on_the_method": {"known_error": "Twenty donors' levels were 0.13 eV from measured ones on average, but the eight deeper than 0.1 eV were 0.3 off and the worst 1.2."}}, "run_times": {"this_property": ["Our DFT code, r²SCAN single point, 2 runs (8 atoms): 8 s (48 k-points) and 9 s (180 k-points) on 4 vCPUs (AMD EPYC).", "Our DFT code, r²SCAN single point with band energies, 2 runs (8 atoms, 48 k-points): 8 s (bands at 8 k-points) and 9 s (bands at 70 k-points) on 4 vCPUs (AMD EPYC).", "Our DFT code, HSE06 single point with band energies (8 atoms, 105 k-points, bands at 1 k-point): 71 s on 16 vCPUs (AMD EPYC).", "Our DFT code, r²SCAN single point with band energies (8 atoms, 105 k-points, bands at 4 k-points): 8 s on 4 vCPUs (AMD EPYC).", "Our DFT code, r²SCAN DFPT Γ-point phonons, permittivity and Born charges with their ground state (8 atoms, 5×5×5 k-mesh, further k-points of its own for the field's response): 44 s on 16 vCPUs (AMD EPYC).", "pydefect, finite-size charge corrections, 12 runs: 2 to 3 s each on 4 vCPUs, summing to 25 s.", "Its runs, timed or not, include those on the perfect crystal, and the semilocal search for the defect's structures."]}}